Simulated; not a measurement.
{"formula": "NbN", "space_group": "P-6m2", "property": "electron–phonon coupling and superconductivity", "method": {"name": "An attempt at harmonic phonons and their coupling to the electrons by linear response in r²SCAN, without spin–orbit coupling, and then at the isotropic Eliashberg equations, with an assumed μ* of 0.13, the conventional value (arXiv:cond-mat/9604124), which we take at the phonons' root mean square energy", "program": "dft"}, "notes": ["The DFT code relaxed the crystal again in r²SCAN, where its volume is the same. Linear response gave its harmonic phonons and their coupling to the electrons, on a mesh that stands for a supercell 12 Å wide. The electrons' smearing of 0.4 eV, with which the phonons were calculated, can hide a weak charge-density wave.", "The remaining notes are on the crystal's structure and ground state.", "A real form can lie above another if it is made at high pressure or temperature. DFT can also misrank two forms, as r²SCAN puts rutile above anatase, and hcp Co above bcc."], "caution": "Some of these results are doubtful; see the notes after them.", "values": {"electron_phonon_coupling_lambda": null, "superconducting_temperature_K": null}, "structure": {"cell": {"a": 2.953, "c": 2.877}, "sites": [["Nb", "1a", 0, 0, 0], ["N", "1d", "1/3", "2/3", 0.5]], "relaxed_in": "r²SCAN", "starting_structure": "a calculated one from the Materials Project"}, "ground_state": {"method": "r²SCAN", "program": "dft", "energy_above_hull_meV_per_atom": 6, "magnetic_order": "none"}, "notes_on_the_results": {"notes": ["No value is given. It is a semimetal or a poor metal, with a plasma energy of 1.3 eV in r²SCAN, whose few carriers depend too much on the functional and the mesh.", "The run's numbers follow all the same. They may be far off.", "Coupling: λ = 0.08, with 0.09 states per eV per atom at r²SCAN's Fermi level. The phonons that couple have a logarithmic mean of 35.7 meV and a root mean square of 52.8 meV, so λ⟨ω²⟩ = 225 meV². That product goes inversely as the mass of the atoms that move, so it weighs light atoms most, and compares the strength of scattering only between crystals of like masses. The highest phonon is 76.3 meV.", "Phonons under 62.4 meV give half of λ. By wavevector, the 3% of the zone that couples most strongly gives half. The three lowest of the 6 branches give 41%. By the atoms that move, Nb gives 0.03 and N gives 0.05.", "Transition: the isotropic Eliashberg equations give none down to 0.1 K with an assumed repulsion of μ* = 0.13, or even 0.10.", "The coupling makes the electrons 1 + λ = 1.08 times as heavy, and with that their heat capacity over the temperature is γ = 0.44 mJ/(mol K²) per formula unit. The bands alone give a plasma energy of E = 1.3 eV and a Fermi speed of v = 0.28 × 10⁶ m/s, in the mean over directions. With no isotropic transition, no gap, penetration depth or coherence length is given.", "With an eighth of the points on the mesh for the Fermi surface, λ comes out 2% higher. The full mesh's density of states is within 3% of the converged one. The phonons' own mesh wasn't refined.", "The remaining notes are on the crystal's structure and ground state.", "The crystal lies 6 meV per atom above another structure of this formula, one built by analogy with a form of TaN, in space group P-62m."], "on_the_method": {"known_error": "In our tests on 39 superconductors it gave 0.3 to 5.5 times the measured transition temperature, and typically 1.3 times, on 20 its λ was typically 1.5 times the value inferred from experiment, and a few metals that hardly superconduct, or don't, got transitions of up to 12 K. Those runs had passed the checks that this one failed."}}, "run_times": {"this_property": ["r²SCAN single point (2 atoms, 8×8×8 k-mesh): 5 s on 4 vCPUs (Intel Xeon).", "r²SCAN relaxation, 2 runs (2 atoms): 7 s (17×17×17 k-mesh, 4 steps) and 8 s (11,132 k-points, 3 steps) on 4 vCPUs.", "r²SCAN DFPT electron–phonon coupling with its ground state, Boltzmann resistivity and Eliashberg equations (2 atoms, 12×12×12 k-mesh, 4×4×4 q-mesh, 34×34×34 fine k- and q-mesh): 6.0 min on 16 vCPUs (AMD EPYC).", "Together these used 97 vCPU-minutes."]}}